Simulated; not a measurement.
{"formula": "AlNbO4", "space_group": "C2/m", "property": "lattice thermal conductivity", "of": {"temperature_K": 300}, "method": {"name": "the phonons' Boltzmann equation with three-phonon, four-phonon and isotope scattering, and wave-like tunnelling between branches, on forces from r²SCAN", "program": "The DFT code, phono3py 4.13 and FourPhonon 1.3, with our own scripts for the force constants", "known_error": "In our test of r²SCAN near 300 K on 44 crystals that are bonded in three dimensions, it lay typically 13% above single crystals' measured values and 50% above polycrystals', and one in ten was off by a factor of 2."}, "notes": ["The crystal is taken as perfectly ordered, and any mixing of its elements on one kind of site, as in a solid solution, would usually lower the conductivity, and greatly if their masses differ widely.", "The conductivity is a mean over directions, for the perfect lattice as it is at 0 K, whether or not that survives to this temperature.", "The force constants were fitted to the forces in 118 randomly displaced supercells, with Born charges found by perturbation theory with r²SCAN.", "The strongest bonds set the cubic forces' share, which says little of a loosely held atom.", "The carriers' medians are weighted by the heat that each mode carries, and that of the free path needn't be the product of the other two. These medians follow whichever modes still carry the heat, so more scattering can raise them.", "Branches are counted from the lowest at each wavevector.", "The phonons' mesh has 910 wavevectors, and a listed mode's share of the heat is that of all its equivalent wavevectors together. The modes nearest Γ also stand for the longer waves that the mesh misses, so their shares, and those of the lowest frequencies, depend on the mesh.", "Tunnelling between branches is in the conductivity, and is left out of the shares of the heat and of the medians. Tunnelling isn't calculated again for any figure in grains, with one isotope or without four-phonon scattering.", "The grains' walls are taken to scatter every phonon.", "Wavevectors q are in the reciprocal axes of the conventional cell.", "The remaining notes are on the crystal's structure and ground state.", "In a wide-gap oxide of Ti, V, Nb, Ta, Mo or W, the gap in r²SCAN is typically 0 to 15% below the measured edge of absorption, by our tests."], "values": {"conductivity_W_per_m_K": 17, "conductivity_by_axis_W_per_m_K": {"a": 15, "b": 21, "c": 15}, "isotopically_pure_conductivity_W_per_m_K": 17, "conductivity_in_100_nm_grains_W_per_m_K": 9.1, "lattice_thermal_diffusivity_mm2_per_s": 6.9, "isochoric_heat_capacity_MJ_per_m3_K": 2.47, "heat_carriers": {"median_free_path_nm": 76, "median_speed_km_per_s": 4.0, "median_lifetime_ps": 15, "percent_of_heat_capacity_that_carries_half_the_heat": 0.8}, "frequency_below_which_heat_is_carried_cm-1": {"50%": 84, "90%": 235}, "percent_of_heat_by_frequency_cm-1": {"0 to 50": 28, "50 to 100": 32, "100 to 150": 22, "150 to 200": 6, "200 to 250": 2, "250 to 300": 2, "300 to 350": 3, "over 350": 5}, "percent_of_heat_by_branch": {"1": 38, "2": 26, "3": 18, "4": 4, "5": 2, "6": 1, "7 to 36": 11}, "modes_that_carry_the_most_heat": [{"branch": 1, "at": "q = (1/5, 0, 0)", "equivalent_wavevectors": 2, "frequency_cm-1": 20, "speed_km_per_s": 3.5, "lifetime_ps": 500, "percent_of_heat": 3.4}, {"branch": 2, "at": "q = (0, 0, 1/7)", "equivalent_wavevectors": 2, "frequency_cm-1": 32, "speed_km_per_s": 4.0, "lifetime_ps": 270, "percent_of_heat": 3.3}, {"branch": 2, "at": "q = (0, 1/13, 0)", "equivalent_wavevectors": 2, "frequency_cm-1": 30, "speed_km_per_s": 4.5, "lifetime_ps": 220, "percent_of_heat": 3.3}, {"branch": 1, "at": "q = (0, 1/13, 0)", "equivalent_wavevectors": 2, "frequency_cm-1": 24, "speed_km_per_s": 3.6, "lifetime_ps": 340, "percent_of_heat": 3.2}, {"branch": 1, "at": "q = (1/5, 0, −1/7)", "equivalent_wavevectors": 2, "frequency_cm-1": 34, "speed_km_per_s": 4.1, "lifetime_ps": 200, "percent_of_heat": 2.6}, {"branch": 1, "at": "q = (0, 1/13, 1/7)", "equivalent_wavevectors": 4, "frequency_cm-1": 40, "speed_km_per_s": 4.0, "lifetime_ps": 89, "percent_of_heat": 1.8}, {"branch": 3, "at": "q = (1/5, 1/13, 0)", "equivalent_wavevectors": 4, "frequency_cm-1": 72, "speed_km_per_s": 7.9, "lifetime_ps": 22, "percent_of_heat": 1.6}, {"branch": 1, "at": "q = (0, 0, 1/7)", "equivalent_wavevectors": 2, "frequency_cm-1": 30, "speed_km_per_s": 3.8, "lifetime_ps": 140, "percent_of_heat": 1.6}], "heat_capacity_weighted_anharmonic_linewidth_percent_of_frequency": 1.3, "cubic_forces_at_classical_thermal_displacements_percent_of_harmonic": 12, "four_phonon_percent_of_heat_carrying_phonons_scattering": 3, "tunnelling_percent_of_conductivity": 2}, "measured": ["Measured: thermal conductivity 2 W/(m K) (polycrystal, 90.6% dense, 298 K, laser flash with DSC heat capacity)."], "structure": {"cell": {"a": 12.135, "b": 3.766, "c": 6.482, "beta": 107.76}, "sites": [["Al", "4i", 0.2021, 0, 0.3235], ["Nb", "4i", 0.1047, 0, 0.7369], ["O", "4i", 0.0572, 0, 0.3624], ["O", "4i", 0.1409, 0, 0.0265], ["O", "4i", 0.2631, 0, 0.6417], ["O", "4i", 0.3576, 0, 0.2965]], "relaxed_in": "r²SCAN", "starting_structure": "a calculated one from the Materials Project"}, "ground_state": {"method": "r²SCAN", "program": "dft", "energy_above_hull_meV_per_atom": 0, "magnetic_order": "none"}, "notes_on_the_results": {"notes": ["The conductivity would be 3% higher without four-phonon scattering, and unchanged in the relaxation-time approximation.", "Our own correction for the longest sound waves, which phono3py's mesh samples poorly, gives 14% of the conductivity.", "A separate calculation of its harmonic spectrum, by frozen waves, found no imaginary mode at its own wavevectors."]}, "run_times": {"this_property": ["Drawing of randomly displaced supercells: 2 s on 4 vCPUs (AMD EPYC).", "r²SCAN single point, 88 runs: from 7 s (36 atoms, 2×2×2 k-mesh) to 47 s (60 atoms, 4 k-points) on 4 vCPUs, summing to 22 min.", "r²SCAN single point, 34 runs (60 atoms): from 7 s (8 k-points) to 30 s (9 k-points) on 16 vCPUs, summing to 9.2 min.", "r²SCAN DFPT permittivity and Born charges with their ground state (12 atoms, 72 k-points, 288-point k-mesh for the field's response in a reduced basis): 2.9 min on 4 vCPUs (Intel Xeon 6975P-C).", "phono3py and FourPhonon, phonon Boltzmann transport with three-phonon scattering and randomly sampled four-phonon processes, after a fit of force constants to given forces (12 atoms, 910 three-phonon q-points): 7.4 min on 16 vCPUs (AMD EPYC).", "Together these used 6.1 vCPU-hours."]}}